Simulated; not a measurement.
{"formula": "CaAgScF6", "space_group": "P4_2nm", "property": "Bader charges", "method": {"name": "r²SCAN, with Bader's analysis of the density", "program": "our DFT code", "known_error": "In our tests on over 100 crystals, our DFT code's and VASP's mean charges of an element differed by 0.01 e in the median, and by about 0.3 e at most, in perchlorates, where our DFT code's match a calculation with all the electrons."}, "notes": ["A Bader charge is not an oxidation state: in a salt it's usually smaller, and in an alloy it also counts how the atoms share the space.", "Our own script averages the atoms' charges, and gives any maximum of the density on a bond between two like atoms of a non-metal or metalloid to those atoms.", "The remaining notes are on the crystal's structure and ground state.", "r²SCAN puts Cu's and Ag's filled d levels too high, so such a compound's gap is typically 1 to 2 eV too narrow, and can close."], "values": {"mean_charges_e": {"Ag": 0.8, "Ca": 1.7, "Sc": 2.25, "F": -0.79}, "mean_basin_volumes_Å3": {"Ag": 20.3, "Ca": 12.1, "Sc": 8.2, "F": 16.3}}, "structure": {"cell": {"a": 5.17, "c": 10.36}, "sites": [["Ag", "2a", 0, 0, 0], ["Ca", "2a", 0, 0, 0.3291], ["Sc", "2a", 0, 0, 0.6652], ["F", "4c", 0.1759, 0.1759, 0.5127], ["F", "4c", 0.196, 0.196, 0.8029], ["F", "4c", 0.2245, 0.2245, 0.1786]], "relaxed_in": "r²SCAN", "starting_structure": "a calculated one from the Alexandria database"}, "ground_state": {"method": "r²SCAN", "program": "our DFT code", "energy_above_hull_meV_per_atom": 41, "magnetic_order": "none"}, "run_times": {"this_property": ["Our DFT code, r²SCAN single point with Bader charges (18 atoms, 150 k-points): 29 s on 4 vCPUs (AMD EPYC)."]}}